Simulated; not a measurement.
{"formula": "BaLaCuS3", "space_group": "Pnma", "property": "surface energy and band edges", "of": {"face": "(1 0 1)", "termination": "Ba, with S at 1.20 Å, S at 1.87 Å and S at 2.59 Å beneath it as cut"}, "method": {"name": "r²SCAN on a slab, with HSE06 for the band edges that are marked so", "program": "dft", "known_error": "In our tests on ten faces, ionisation energies were on average 0.4 eV off in HSE06 and 0.8 in r²SCAN, and up to 1.1 and 1.7 too low (MgO), and seven faces' affinities 0.3 and 0.4 eV off on average, and up to 0.9 and 1.2; the surface energy is untested."}, "notes": ["The cut isn't flat, but goes round some atoms.", "The cut breaks 8.0 Ba–S (3.13 to 3.22 Å) and 2.7 La–S (2.84 Å) bonds per nm², for the two new faces together.", "The slab is bare and stoichiometric. A learned potential (PET-OMat) chose its cut and starting positions, from which r²SCAN relaxed it, with its middle held. A reconstruction may have been missed.", "The remaining notes are on the crystal's structure and ground state.", "A crystal with this formula and space group has been made, but this one began from another, predicted structure, and needn't have the same arrangement of atoms.", "r²SCAN puts Cu's and Ag's filled d levels too high, so such a compound's gap is typically 0.6 to 1.1 eV too narrow, and can close."], "caution": "The crystal's structure or ground state is in some doubt; see the notes after the results.", "values": {"surface_energy_J_per_m2": 0.62, "ionisation_energy_eV": 3.25, "electron_affinity_eV": 1.67, "ionisation_energy_hse06_eV": 3.76, "electron_affinity_hse06_eV": 1.56, "gap_at_face_eV": 1.59, "tensile_surface_stress_averaged_over_directions_N_per_m": -0.1, "outer_atoms_move_out_from_slab_middle_A": {"Ba": -0.47}}, "structure": {"cell": {"a": 9.167, "b": 4.178, "c": 15.4}, "sites": [["Ba", "4c", 0.0727, 0.25, 0.1984], ["La", "4c", 0.3016, 0.25, 0.9535], ["Cu", "4c", 0.1349, 0.25, 0.6336], ["S", "4c", 0.192, 0.25, 0.7807], ["S", "4c", 0.3426, 0.25, 0.546], ["S", "4c", 0.492, 0.25, 0.1041]], "relaxed_in": "r²SCAN", "starting_structure": "a calculated one from the Open Quantum Materials Database", "slab": {"atoms": 72, "thickness_A": 23.6, "surface_cell": {"a": 4.18, "b": 17.92, "gamma": 90.0}}}, "ground_state": {"method": "r²SCAN", "program": "dft", "energy_above_hull_meV_per_atom": 26, "magnetic_order": "none"}, "notes_on_the_results": {"notes": ["Another cut of this face gives 0.6 J/m².", "The remaining notes are on the crystal's structure and ground state.", "The crystal lies 26 meV per atom above another structure of this formula, one from the Materials Project in space group Pnma too but with its atoms arranged differently."]}, "run_times": {"this_property": ["The learned potential PET-OMat, first guess at the structure, which DFT may not use (24 atoms): 8 s on 4 vCPUs (AMD EPYC).", "The learned potential PET-OMat, screening and relaxations of candidate slabs, 3 runs (at most 128 atoms): from 77 s (1 face) to 6.3 min (13 faces) on 16 vCPUs (AMD EPYC), summing to 9.4 min.", "r²SCAN relaxation in a fixed cell, 10 runs (cell with vacuum): from 13 s (24 atoms, 8 k-points, 4 steps) to 78 s (72 atoms, 12 k-points, 6 steps) on 16 vCPUs, summing to 8.9 min.", "r²SCAN single point, 11 runs (cell with vacuum): from 32 s (48 atoms, 10 k-points) to 95 s (72 atoms, 14 k-points) on 16 vCPUs, summing to 8.7 min.", "r²SCAN single point, 9 runs: from 22 s (24 atoms, 30 k-points) to 69 s (48 atoms, 3 k-points, cell with vacuum) on 4 vCPUs (Intel Xeon), summing to 6.1 min.", "r²SCAN single point with band energies, 5 runs (bands at 21 k-points, cell with vacuum): from 1.7 min to 4.2 min (both of those: 72 atoms, 10 k-points) on 16 vCPUs, summing to 12 min.", "r²SCAN single point with band energies, 2 runs (24 atoms, bands at 1 k-point): 21 s (20 k-points) and 25 s (24 k-points) on 4 vCPUs (Intel Xeon).", "HSE06 single point (24 atoms, 24 k-points): 69 s on 32 vCPUs (Intel Xeon).", "HSE06 single point, 5 runs (cell with vacuum): from 35 s (24 atoms, 6 k-points) to 3.3 min (48 atoms, 8 k-points) on 16 vCPUs, summing to 8.2 min.", "Together these used 14 vCPU-hours.", "These runs were for 5 cuts of its faces together."]}}